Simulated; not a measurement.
{"formula": "Zn2Sn3O8", "space_group": "C2/m", "property": "dielectric response", "method": {"name": "r²SCAN perturbation theory, at 0 K", "program": "dft", "known_error": "In our tests against measurements, in r²SCAN, electronic permittivities of main-group and closed-shell compounds were typically 4% too high (65 crystals), and static ones under 20 were 4% off (85, mostly measured at room temperature)."}, "notes": ["The indices and the reflectance, at normal incidence, hold well below the gap and above the vibrations, and the polarisability is by Clausius and Mossotti's relation. A single permittivity is a mean over directions, and the single index and the reflectance follow from the mean electronic permittivity. The principal indices are listed lowest first, and the birefringence is their spread.", "Tensors have x along a and y in the plane of a and b, and a Born tensor is that of the atom at its site's listed position, with a row for each direction of the field. An element's sites are numbered in the structure's order.", "The listed frequencies are harmonic, at Γ and transverse, with each degenerate set given once. Stability away from Γ wasn't calculated.", "The values leave out spin–orbit coupling.", "The remaining notes are on the crystal's structure and ground state.", "The gap of an oxide of Zn, Cd, In or tetravalent Sn in r²SCAN is often half the real one."], "structure": {"cell": {"a": 9.862, "b": 6.132, "c": 5.394, "beta": 99.88}, "sites": [["Zn", "4i", 0.3022, 0, 0.9284], ["Sn", "2a", 0, 0, 0], ["Sn", "4h", 0, 0.2563, 0.5], ["O", "4i", 0.1047, 0, 0.3614], ["O", "4i", 0.393, 0, 0.6316], ["O", "8j", 0.124, 0.2289, 0.8607]], "relaxed_in": "r²SCAN", "starting_structure": "a calculated one from the Alexandria database"}, "values": {"static_permittivity": 11.7, "electronic_permittivity": 3.94, "ionic_permittivity": 7.76, "refractive_index": 1.98, "principal_refractive_indices": [1.901, 2.018, 2.031], "birefringence": 0.129, "reflectance_below_the_gap": 0.109, "electronic_polarisability_Å3_per_formula_unit": 19.0, "static_permittivity_tensor": [[12.5, 0, 2.6], [0, 11.4, 0], [2.6, 0, 11.2]], "electronic_permittivity_tensor": [[3.62, 0, -0.06], [0, 4.12, 0], [-0.06, 0, 4.06]], "born_charges_e": [{"site": "Zn", "mean": 2.4, "tensor": [[2.62, 0, 0.02], [0, 2.46, 0], [0.1, 0, 2.12]]}, {"site": "Sn1", "mean": 3.73, "tensor": [[3.29, 0, -0.98], [0, 3.76, 0], [-0.48, 0, 4.14]]}, {"site": "Sn2", "mean": 3.82, "tensor": [[2.69, 0, 0.3], [0, 4.42, 0], [-0.1, 0, 4.37]]}, {"site": "O1", "mean": -1.97, "tensor": [[-1.39, 0, 0.08], [0, -2.16, 0], [0.23, 0, -2.35]]}, {"site": "O2", "mean": -1.97, "tensor": [[-1.79, 0, 0.56], [0, -2.25, 0], [0.56, 0, -1.87]]}, {"site": "O3", "mean": -2.07, "tensor": [[-1.88, -0.16, -0.23], [-0.21, -2.17, 0.09], [-0.27, 0.02, -2.17]]}], "infrared_active_frequencies_cm-1": [125, 125, 154, 189, 193, 285, 288, 301, 364, 402, 423, 461, 461, 514, 535, 583, 596, 608], "permittivity_that_each_adds": [1.26, 0.42, 0.95, 0.1, 0.49, 0.61, 0.04, 0.61, 0.49, 0.61, 0.81, 0.66, 0.41, 0.03, 0.04, 0.04, 0.02, 0.18], "other_optical_frequencies_cm-1": [111, 113, 149, 171, 203, 238, 250, 321, 386, 411, 418, 470, 487, 517, 584, 592, 610, 677], "highest_polar_longitudinal_frequency_cm-1": 690}, "ground_state": {"method": "r²SCAN", "program": "dft", "energy_above_hull_meV_per_atom": 107, "magnetic_order": "none"}, "notes_on_the_results": {"notes": ["Of the 7.76 that the ions add to the mean permittivity, 1.26 comes from the vibration at 125 cm⁻¹ (kinetic energy 56% Sn, 32% Zn and 12% O), 0.95 from that at 154 cm⁻¹ (47% Sn and 43% Zn) and 0.81 from that at 423 cm⁻¹ (87% O and 12% Sn). The polar vibrations' mean frequency, weighted by what each adds and taken over inverse squares, is 199 cm⁻¹.", "The lowest optical vibration's kinetic energy is 79% Sn and 17% Zn, and the highest one's 97% O.", "The structure's symmetry forbids piezoelectricity.", "The remaining notes are on the crystal's structure and ground state.", "Another structure of this formula, one from the Materials Project in space group P6_3mc, lies 23 meV per atom below the crystal."]}, "run_times": {"this_property": ["r²SCAN DFPT Γ-point phonons, permittivity and Born charges with their ground state (13 atoms, 105 k-points, further k-points of its own for the field's response): 75 s on 16 vCPUs (Intel Xeon)."]}}